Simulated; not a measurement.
{"formula": "Ba4ZrTi3O12", "space_group": "R-3m", "property": "quasiparticle band gap", "method": {"name": "G₀W₀ from r²SCAN with the DFT code's correction for the incomplete basis, without phonons or spin–orbit coupling, but for the values that name the coupling", "program": "The DFT code, with the basis correction from", "known_error": "In our tests on 28 compounds of Ti, V or Cr, G₀W₀ from r²SCAN with the basis correction and the self-energy's diagonal alone missed 9 measured band gaps by 0.3 eV on average (by 6% in the median) and by 0.9 at worst, and was too wide in 7 and too narrow in 2. It lay from 0.27 eV below to 2.61 eV above the 19 measured optical gaps, which excitons can lower, and differed from them by 32% in the median. Spin–orbit coupling was included in 24 of those tests."}, "notes": ["For the gap with spin–orbit coupling, each band edge is moved as the coupling moves it in r²SCAN.", "Excitons absorb light below this gap: by some tens of meV in a covalent semiconductor, by up to several tenths of an eV in an oxide, and by 1 to 4 eV where molecular ions or separate groups, such as NO₂⁻ or VO₄³⁻, hold them.", "Coordinates of k are in the reciprocal axes of the conventional cell."], "caution": "Some of these results are doubtful; see the notes after them.", "structure": {"cell": {"a": 5.836, "c": 28.728}, "sites": [["Ba", "6c", 0, 0, 0.1321], ["Ba", "6c", 0, 0, 0.28], ["Zr", "3a", 0, 0, 0], ["Ti", "3b", 0, 0, 0.5], ["Ti", "6c", 0, 0, 0.4076], ["O", "18h", 0.1496, 0.8504, 0.4568], ["O", "18h", 0.1633, 0.8367, 0.6249]], "relaxed_in": "r²SCAN", "starting_structure": "a calculated one from the Open Quantum Materials Database"}, "values": {"band_gap_eV": 3.88, "gap_type": "direct, or nearly so", "valence_top_at": "Γ", "conduction_bottom_at": "Γ", "least_direct_gap_eV": 3.88, "numerical_error_eV": 0.25, "quasiparticle_weight_at_valence_top": 0.74, "quasiparticle_weight_at_conduction_bottom": 0.77, "gap_between_the_same_states_in_r²SCAN_eV": 2.55, "gap_between_the_same_states_with_bare_exchange_eV": 14.0, "band_gap_with_spin_orbit_eV": 3.88, "least_direct_gap_with_spin_orbit_eV": 3.88}, "ground_state": {"method": "r²SCAN", "program": "dft", "energy_above_hull_meV_per_atom": 25, "band_gap_eV": 2.55, "magnetic_order": "none"}, "notes_on_the_results": {"notes": ["Other k-points, in another valley or along a flat band, lie so near an edge in energy that whether the gap is direct is too close to tell. Taken at face value, the valence band is 0.05 eV lower at the zone-boundary point k = (0, 0, 1.5) than at Γ.", "On 25 k-points, with the screening and the empty bands cut off at 100 eV, G₀W₀'s gap is an unconverged 3.85 eV between the final edge states. Extrapolating the mesh, from 4 and 25 points, changes that by +0.01 eV. The DFT code's own correction for the incomplete basis, taken from two further runs on that finer mesh, one without it and one with it and with the program's own choice of bands and screening cutoff, changes it by +0.02 eV. The numerical error is about ±0.25 eV, mostly from the basis. The basis's share of that error isn't measured for this crystal, but is taken as 40% of the correction, and at least 0.25 eV.", "The compact d levels of Ti converge very slowly with the basis in GW, so where they form a band edge, the gap rests on the DFT code's correction for that basis, and may be off by a few tenths of an eV. Its accuracy isn't established for Ti, where the error may be larger.", "Spin–orbit coupling changes r²SCAN's gap by under 0.02 eV.", "As is usual, this G₀W₀ takes only the self-energy's diagonal, and linearises the quasiparticle equation. The weights Z are from the runs without the basis correction.", "The DFT code gives the quasiparticle levels and their correction for the basis, and our own scripts extrapolate them in k-points and interpolate them onto a denser mesh of k-points."]}, "run_times": {"this_property": ["G₀W₀@r²SCAN quasiparticle energies with their ground state (20 atoms, 4 k-points, 721 bands, 100 eV screening cutoff): 19 s on 4 vCPUs (AMD EPYC).", "G₀W₀@r²SCAN quasiparticle energies with their ground state (20 atoms, 25 k-points, 721 bands, 100 eV screening cutoff): 27 s on 16 vCPUs (AMD EPYC).", "r²SCAN single point with band energies (20 atoms, 32 k-points, bands at 4 k-points): 8 s on 4 vCPUs (AMD EPYC).", "G₀W₀@r²SCAN quasiparticle energies without the basis correction, with their ground state (20 atoms, 25 k-points, 721 bands, 100 eV screening cutoff): 56 s on 4 vCPUs (Intel Xeon).", "G₀W₀@r²SCAN quasiparticle energies with the basis correction, with their ground state (20 atoms, 25 k-points, 483 bands, 100 eV screening cutoff): 58 s on 4 vCPUs (Intel Xeon).", "r²SCAN+SOC single point with band energies (20 atoms, 32 k-points, with a search for the band edges over many further k-points): 16 s on 16 vCPUs (AMD EPYC).", "Together these used 21 vCPU-minutes."]}}